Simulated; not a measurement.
{"material": "amorphous SiO₂/largely crystalline HfO₂ with an oxide layer of 75% Tc and 25% B", "family": "dipole layers between amorphous silica and largely crystalline hafnia", "design": {"dopant": "B", "codopant": "Tc", "share": 75}, "added_cations_1e14_per_cm2": {"B": 1.81, "Tc": 5.44}, "method": "Learned potentials made this structure. NEP89 quenched the two films, and PET-MAD relaxed them, and then, with every mass set to 25 u, melted the middle of the stack at 5000 K, held it at 3200 K for 4.5 ps, cooled it to 1400 K in 9 ps and then to 100 K, and relaxed it. r²SCAN at 500 eV (PAW, Γ point, dipole correction) then relaxed it for up to 12 steps, towards 0.12 eV/Å. Atoms tagged 0 stayed where the potentials put them, and those tagged 2 moved as one body. The undoped stacks' and crystalline oxides' values were calculated beforehand in the DFT code, with the same PAW files. A threshold shift is the vacuum step of a blank, which is the same stack with a layer of HfO₂, less this stack's. In trials with Tc alone, no chain of bonds joined the silica to the hafnia in 8 of 11 cells. The shift of such a cell is that of two separate faces with the oxide between them, and not of a bonded gate stack.", "check_against_measurements": "This method missed its check: for six elements, differences between mean shifts were 0.32 V off, where 0.25 was allowed and predicting no change gives 0.44. That supports a large change's direction, and not its size. The other quantities are unchecked. No measured shift was compared for B. No measured shift was compared for Tc.", "limits": "There is no silicon channel, gate metal or fixed charge, and the layer was put at the interface by hand. The potentials have no explicit long-range electrostatics. PET-MAD's energies favour large dipoles more than r²SCAN's do, so it probably exaggerates differences between layers. The slab's free faces can set its gap. The melt's height is fixed by an assumed volume for each oxide, which the added thickness mostly repeats.", "note": "This is one small glass. Its step scatters from glass to glass by 0.6 to 1.2 V, depending on the layer, so only the mean of many is a prediction. A state's shares are as the DFT code divides it among the atoms, and another division would give other shares.", "zero_of_the_shifts": "The blank only adds HfO₂ to HfO₂, which should shift nothing, yet its vacuum step lies 0.26 ± 0.05 V from that of the stack with no layer, for an unknown cause. So the zero of these shifts is unsure by about that much, and those from the blank were mostly more negative than the measured ones.", "r2SCAN": {"vacuum_step_hafnia_less_silica_eV": -1.465, "slab_gap_eV": 1.581, "highest_filled_state_shares": {"O": 0.94, "Si": 0.0, "Hf": 0.05, "Tc": 0.01, "B": 0.0}, "lowest_empty_state_shares": {"O": 0.47, "Si": 0.0, "Hf": 0.03, "Tc": 0.5, "B": 0.0}, "threshold_shift_V": -0.921, "largest_force_left_eV_per_angstrom": 0.256, "dopants": {"B": {"effective_coordination_number": 2.39, "oxygen_bond_angstrom": 1.31, "share_of_its_oxygens_on_Si": 0.2, "share_of_its_oxygens_on_Hf": 0.6}, "Tc": {"effective_coordination_number": 4.15, "oxygen_bond_angstrom": 1.747, "share_of_its_oxygens_on_Si": 0.04, "share_of_its_oxygens_on_Hf": 0.41}}, "Si_O_Si_bridges": 47, "oxygens_on_one_Si": 2, "O_O_bonds": 0}, "structure_from_the_learned_potentials": {"cell_angstrom": [10.5, 10.5, 32.0], "elements": "O Si Si Si O O O Si O O O Si Si O Si O Si Si Si O Si O O Si O O O Si Si O O O O O Si O O Si O O Si O O O O Si O O Si O O O O Si O Si O O O Si Si O O Si O O O O O O O O Hf O O Hf O O O O Hf O O Hf Hf O Hf O O O Hf O Hf O O O O O Hf O Hf O O O Hf O O Hf O O Hf Hf O O Hf O O O O Hf Hf O O O O Hf O Hf O O Hf O O O Hf O O O Hf O Hf O O Hf O O Tc O O O O O O Tc Tc O O O O O O O O B O O O Tc O Tc O Tc O O B O", "tags": "11100011111001000110111001011001110001011000001100101011000001110010000121212211121221122211111221212111221211112122221122111122221211222222112111111111111111111111111111111111", "positions_angstrom": [[3.841, 2.924, 12.532], [4.337, 4.181, 11.652], [6.368, 7.427, 9.409], [1.159, 3.825, 6.227], [6.919, 7.622, 6.243], [6.469, 1.469, 6.464], [10.12, 4.121, 10.153], [8.911, 3.576, 11.106], [4.513, 1.539, 19.433], [7.723, 0.506, 11.467], [4.469, 8.175, 13.382], [8.874, 3.632, 6.552], [10.361, 4.846, 8.728], [0.012, 1.7, 19.047], [3.841, 4.795, 6.031], [1.033, 4.197, 7.814], [7.846, 0.888, 7.141], [7.181, 1.265, 10.114], [4.728, 9.995, 10.113], [4.77, 3.497, 5.632], [6.897, 5.479, 11.849], [9.913, 0.92, 10.306], [2.107, 9.301, 13.244], [8.081, 8.376, 7.126], [1.217, 0.791, 8.464], [8.379, 4.874, 11.935], [1.856, 8.238, 7.644], [3.711, 9.553, 13.044], [0.508, 10.464, 9.634], [8.982, 2.022, 6.846], [10.392, 9.069, 9.096], [5.938, 4.183, 11.711], [5.526, 8.592, 10.128], [6.301, 6.33, 13.104], [2.26, 1.358, 7.361], [3.602, 4.779, 7.63], [3.718, 9.927, 8.854], [9.251, 0.933, 11.81], [2.317, 4.683, 5.438], [7.725, 2.811, 10.243], [3.186, 1.806, 13.47], [7.567, 8.204, 8.686], [1.594, 2.268, 6.212], [10.159, 4.002, 5.601], [4.715, 6.122, 5.709], [6.066, 3.047, 6.515], [3.896, 5.643, 12.279], [5.594, 0.882, 10.054], [0.318, 7.854, 8.12], [0.245, 6.421, 8.894], [1.468, 10.081, 10.875], [8.157, 9.908, 6.585], [1.783, 1.36, 12.837], [4.162, 3.597, 8.572], [9.411, 2.497, 12.209], [4.713, 6.568, 13.375], [7.372, 3.883, 5.99], [3.384, 2.216, 8.173], [7.768, 0.681, 8.727], [3.17, 9.232, 7.478], [5.41, 7.195, 6.719], [3.899, 3.993, 10.11], [6.845, 6.39, 10.521], [1.207, 10.382, 12.446], [5.585, 6.609, 8.234], [2.811, 0.039, 6.584], [3.99, 10.002, 11.53], [9.612, 7.793, 6.999], [8.996, 4.578, 7.875], [4.389, 8.449, 6.787], [5.712, 3.369, 8.087], [4.223, 6.029, 14.834], [4.208, 0.03, 26.133], [7.296, 8.328, 18.327], [5.68, 0.032, 24.748], [8.289, 0.034, 22.421], [2.916, 8.788, 26.505], [8.2, 7.03, 24.554], [9.57, 5.405, 22.709], [9.563, 1.79, 22.66], [0.567, 5.218, 21.332], [8.204, 3.531, 24.555], [1.878, 8.753, 22.908], [4.208, 3.531, 26.136], [6.792, 5.284, 25.04], [7.133, 8.75, 22.918], [3.266, 7.194, 22.399], [5.675, 7.032, 24.746], [0.109, 1.78, 26.556], [0.109, 8.782, 26.558], [0.613, 8.722, 20.708], [7.033, 5.255, 22.854], [8.51, 3.554, 22.464], [4.32, 9.094, 22.327], [1.675, 6.955, 21.148], [2.955, 0.032, 24.547], [5.356, 8.78, 26.561], [4.716, 3.626, 20.953], [9.46, 3.531, 26.136], [10.163, 2.43, 15.288], [1.542, 5.285, 25.034], [1.766, 1.821, 22.921], [1.754, 5.13, 22.951], [5.778, 5.787, 19.888], [1.545, 1.783, 25.033], [0.424, 7.034, 24.743], [7.835, 2.914, 16.674], [6.795, 1.781, 25.041], [7.05, 1.846, 22.78], [5.629, 0.259, 17.013], [0.388, 1.845, 21.028], [8.538, 7.186, 22.409], [5.68, 3.532, 24.749], [7.072, 3.774, 21.0], [1.544, 8.784, 25.031], [0.429, 0.033, 24.742], [0.107, 5.282, 26.558], [5.354, 5.282, 26.562], [6.624, 10.425, 21.103], [3.118, 3.365, 22.367], [9.458, 7.032, 26.136], [8.206, 0.025, 24.555], [4.123, 5.19, 22.515], [3.977, 7.592, 20.294], [8.914, 0.332, 16.785], [8.988, 0.577, 18.832], [2.953, 3.534, 24.552], [9.463, 0.029, 26.135], [8.166, 5.284, 26.509], [8.169, 1.784, 26.51], [5.771, 8.609, 20.994], [2.913, 5.287, 26.505], [9.729, 8.955, 19.15], [1.797, 3.523, 20.884], [6.794, 8.782, 25.039], [2.948, 7.041, 24.55], [0.428, 3.534, 24.743], [2.916, 1.784, 26.504], [4.205, 7.033, 26.134], [5.357, 1.781, 26.562], [2.937, 0.074, 22.486], [4.182, 2.535, 17.085], [8.166, 8.781, 26.512], [6.064, 1.92, 20.854], [8.171, 5.761, 18.705], [2.588, 5.683, 17.236], [4.337, 0.484, 18.054], [8.436, 5.345, 15.493], [4.253, 1.566, 22.132], [9.829, 6.825, 20.474], [4.693, 7.42, 17.294], [9.796, 3.638, 20.906], [4.433, 9.444, 19.149], [5.717, 5.128, 21.405], [8.669, 1.787, 15.738], [2.093, 8.67, 19.206], [7.426, 1.615, 19.395], [1.601, 0.076, 20.98], [9.638, 7.231, 17.27], [9.693, 8.767, 22.377], [2.465, 8.097, 15.918], [0.528, 6.141, 14.989], [8.921, 7.869, 14.562], [3.547, 2.574, 16.028], [4.044, 0.46, 13.847], [5.444, 6.91, 22.085], [10.111, 10.428, 12.748], [8.576, 7.374, 18.921], [9.474, 0.203, 20.805], [3.451, 6.811, 16.339], [7.546, 7.595, 20.642], [9.51, 6.638, 15.552], [7.768, 1.41, 14.348], [2.844, 0.277, 17.327], [3.366, 8.501, 19.482], [2.927, 2.598, 14.907]]}, "structure_after_r2SCAN": {"cell_angstrom": [10.5, 10.5, 32.0], "elements": "O Si Si Si O O O Si O O O Si Si O Si O Si Si Si O Si O O Si O O O Si Si O O O O O Si O O Si O O Si O O O O Si O O Si O O O O Si O Si O O O Si Si O O Si O O O O O O O O Hf O O Hf O O O O Hf O O Hf Hf O Hf O O O Hf O Hf O O O O O Hf O Hf O O O Hf O O Hf O O Hf Hf O O Hf O O O O Hf Hf O O O O Hf O Hf O O Hf O O O Hf O O O Hf O Hf O O Hf O O Tc O O O O O O Tc Tc O O O O O O O O B O O O Tc O Tc O Tc O O B O", "tags": "11100011111001000110111001011001110001011000001100101011000001110010000121212211121221122211111221212111221211112122221122111122221211222222112111111111111111111111111111111111", "positions_angstrom": [[3.903, 2.842, 12.54], [4.372, 4.124, 11.676], [6.378, 7.411, 9.406], [1.159, 3.825, 6.227], [6.919, 7.622, 6.243], [6.469, 1.469, 6.464], [10.145, 4.093, 10.144], [8.939, 3.544, 11.1], [5.314, 1.468, 19.432], [7.742, 0.479, 11.467], [4.476, 8.093, 13.399], [8.874, 3.632, 6.552], [10.361, 4.846, 8.728], [0.733, 1.532, 19.194], [3.841, 4.795, 6.031], [1.033, 4.197, 7.814], [7.846, 0.888, 7.141], [7.192, 1.245, 10.123], [4.737, 9.971, 10.109], [4.77, 3.497, 5.632], [6.934, 5.446, 11.82], [9.924, 0.905, 10.316], [2.138, 9.242, 13.223], [8.081, 8.376, 7.126], [1.217, 0.791, 8.464], [8.417, 4.853, 11.915], [1.856, 8.238, 7.644], [3.743, 9.475, 13.039], [0.52, 10.46, 9.637], [8.982, 2.022, 6.846], [10.392, 9.069, 9.096], [5.974, 4.146, 11.715], [5.532, 8.568, 10.125], [6.367, 6.308, 13.077], [2.26, 1.358, 7.361], [3.602, 4.779, 7.63], [3.718, 9.927, 8.854], [9.269, 0.898, 11.825], [2.317, 4.683, 5.438], [7.74, 2.79, 10.25], [3.276, 1.729, 13.506], [7.567, 8.204, 8.686], [1.594, 2.268, 6.212], [10.159, 4.002, 5.601], [4.715, 6.122, 5.709], [6.066, 3.047, 6.515], [3.933, 5.56, 12.366], [5.605, 0.857, 10.065], [0.318, 7.854, 8.12], [0.245, 6.421, 8.894], [1.505, 10.098, 10.867], [8.157, 9.908, 6.585], [1.846, 1.306, 12.919], [4.162, 3.597, 8.572], [9.419, 2.469, 12.219], [4.79, 6.504, 13.408], [7.372, 3.883, 5.99], [3.384, 2.216, 8.173], [7.768, 0.681, 8.727], [3.17, 9.232, 7.478], [5.41, 7.195, 6.719], [3.922, 3.975, 10.128], [6.86, 6.35, 10.492], [1.252, 10.353, 12.448], [5.585, 6.609, 8.234], [2.811, 0.039, 6.584], [4.011, 9.95, 11.534], [9.612, 7.793, 6.999], [8.996, 4.578, 7.875], [4.389, 8.449, 6.787], [5.712, 3.369, 8.087], [4.462, 5.976, 14.924], [4.94, -0.133, 26.29], [8.038, 8.071, 18.432], [6.412, -0.132, 24.906], [9.021, -0.112, 22.574], [3.647, 8.624, 26.663], [8.932, 6.866, 24.711], [10.299, 5.236, 22.863], [10.29, 1.613, 22.817], [1.288, 5.04, 21.482], [8.936, 3.367, 24.712], [2.589, 8.592, 23.043], [4.94, 3.367, 26.293], [7.524, 5.12, 25.197], [7.838, 8.586, 23.055], [3.977, 7.032, 22.561], [6.407, 6.868, 24.903], [0.841, 1.617, 26.714], [0.84, 8.618, 26.716], [1.34, 8.562, 20.89], [7.775, 5.092, 23.007], [9.232, 3.383, 22.622], [5.052, 8.905, 22.552], [2.392, 6.782, 21.318], [3.687, -0.132, 24.705], [6.088, 8.616, 26.719], [5.428, 3.469, 21.128], [10.192, 3.367, 26.294], [10.266, 2.386, 15.218], [2.274, 5.122, 25.192], [2.504, 1.645, 23.075], [2.466, 4.934, 23.1], [6.485, 5.572, 20.027], [2.277, 1.619, 25.19], [1.156, 6.87, 24.901], [7.793, 2.685, 16.384], [7.527, 1.617, 25.199], [7.773, 1.691, 22.914], [6.011, -0.06, 16.981], [1.106, 1.669, 21.168], [9.272, 7.017, 22.569], [6.412, 3.368, 24.906], [7.797, 3.635, 21.144], [2.276, 8.62, 25.189], [1.161, -0.131, 24.9], [0.839, 5.119, 26.716], [6.085, 5.119, 26.719], [7.344, 10.283, 21.241], [3.831, 3.194, 22.516], [10.19, 6.868, 26.293], [8.938, -0.139, 24.713], [4.82, 5.037, 22.669], [4.732, 7.44, 20.495], [9.322, 0.349, 16.956], [9.72, 0.405, 18.967], [3.685, 3.37, 24.709], [10.195, -0.135, 26.292], [8.898, 5.12, 26.667], [8.901, 1.62, 26.668], [6.526, 8.477, 21.221], [3.645, 5.124, 26.662], [10.451, 8.792, 19.294], [2.533, 3.348, 21.03], [7.526, 8.618, 25.196], [3.68, 6.877, 24.707], [1.16, 3.37, 24.901], [3.648, 1.62, 26.662], [4.937, 6.87, 26.291], [6.089, 1.617, 26.719], [3.665, -0.095, 22.642], [4.534, 2.186, 17.06], [8.898, 8.617, 26.669], [6.794, 1.78, 20.958], [8.988, 5.566, 18.871], [3.013, 5.488, 17.403], [4.912, 0.297, 18.193], [9.005, 5.572, 15.502], [4.97, 1.365, 22.202], [10.553, 6.676, 20.651], [5.082, 7.259, 17.414], [10.523, 3.462, 21.076], [5.129, 9.344, 19.383], [6.432, 4.977, 21.576], [8.867, 1.578, 15.705], [2.833, 8.456, 19.386], [8.197, 1.475, 19.567], [2.333, -0.095, 21.128], [10.48, 7.022, 17.471], [10.41, 8.61, 22.55], [2.769, 7.972, 16.188], [1.232, 5.806, 15.164], [10.071, 7.982, 14.811], [3.833, 2.334, 16.056], [4.116, 0.364, 13.858], [6.194, 6.704, 22.269], [10.16, 10.394, 12.73], [9.338, 7.193, 19.069], [10.201, 0.022, 20.959], [3.788, 6.677, 16.505], [8.267, 7.436, 20.793], [10.325, 6.585, 15.706], [8.135, 0.849, 14.358], [3.322, -0.007, 17.767], [4.11, 8.333, 19.679], [3.14, 2.488, 14.986]]}, "run_times": ["melt and quench of 2 cells with the learned potential PET-MAD, 64 runs (176 atoms): 3,810 to 7,221 s each on 4 vCPUs (AMD EPYC).", "r²SCAN relaxation, 127 runs (176 atoms): 197 to 989 s each on 16 vCPUs (AMD EPYC, Intel Xeon).", "HSE06 single point, 3 runs (176 atoms): 1,290 to 1,454 s each on 16 vCPUs (AMD EPYC, Intel Xeon)."]}